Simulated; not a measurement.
{"formula": "TlDySe2", "space_group": "R-3m", "property": "point defect", "of": {"defect": "Dy vacancy"}, "method": {"name": "r²SCAN+rVV10 supercell at one k-point, searched from several starting structures in PBEsol, corrected for its size, and set against HSE06's band edges", "program": "VASP 6.6.1, with our DFT code for the band edges and the permittivity, and pydefect 0.10.1 for the correction"}, "notes": ["Charges from +1 to −3 were calculated, in a supercell of 48 atoms whose images lie 11.5 Å apart. There, at one mean-value k-point, away from Γ, VASP relaxed 21 defect structures with PBEsol, and then, with r²SCAN+rVV10, the best at each charge that the defect held. A relaxation stops, often at its first step in the second functional, once it is predicted to gain under 4 meV more in the first or 8 meV in the second, and that gain is counted. One that runs out of steps may have up to 50 meV left. The size correction (after Kumagai and Oba) uses a static permittivity of 19 to 25 by axis.", "At a charge of −1 or above, the vacancy's holes can bond the anions around it in many ways. So further starting structures brought those anions together, or moved one towards the empty site. The most promising new structures, if any, were also relaxed in r²SCAN+rVV10, and count where it finds them clearly lower. A still lower one isn't ruled out.", "The remaining notes are on the crystal's structure and ground state.", "Dy is calculated as trivalent, with its 4f electrons held in the core, so their moment and levels are left out. Its PAW file is pslibrary's, regenerated with an added f projector that was set by agreement with VASP.", "The gap in r²SCAN+rVV10 is typically 20 to 30% too narrow, by our tests.", "The ground state's values with spin–orbit coupling are our DFT code's without it, plus the changes that VASP finds in r²SCAN, since our DFT code can't add it with our PAW files that hold 4f electrons in the core."], "caution": "Some of these results are doubtful; see the notes after them.", "structure": {"cell": {"a": 4.127, "c": 23.085}, "sites": [["Tl", "3a", 0, 0, 0], ["Dy", "3b", 0, 0, 0.5], ["Se", "6c", 0, 0, 0.2353]], "relaxed_in": "r²SCAN+rVV10", "starting_structure": "a calculated one from the Materials Project"}, "values": {"host_band_gap_eV": 1.7, "stable_charges": [0, -1, -2, -3], "transition_levels": [{"charges": "0/-1", "above_valence_band_eV": 0.01, "below_conduction_band_eV": 1.69, "kind": "shallow acceptor"}, {"charges": "-1/-2", "above_valence_band_eV": 0.03, "below_conduction_band_eV": 1.67, "kind": "shallow acceptor"}, {"charges": "-2/-3", "above_valence_band_eV": 0.08, "below_conduction_band_eV": 1.62, "kind": "shallow acceptor"}], "formation_energy_with_fermi_level_at_valence_band_top_eV": {"0": 1.09, "-1": 1.1, "-2": 1.14, "-3": 1.21}, "formation_energy_with_fermi_level_in_mid_gap_eV": -1.34, "growth_for_these_energies": {"favours_the_defect": "most", "chemical_potentials_from_elements_at_0_K_eV": {"Dy": -5.69}, "in_equilibrium_with": ["elemental Se", "solid TlSe from the Materials Project"]}, "opposite_growth": {"chemical_potentials_from_elements_at_0_K_eV": {"Dy": -2.7}, "in_equilibrium_with": ["elemental Tl", "solid Dy₂Se₃ from the Materials Project"], "adds_to_formation_energy_eV": 2.99}}, "ground_state": {"method": "r²SCAN+rVV10", "program": "our DFT code", "energy_above_hull_meV_per_atom": 0, "magnetic_order_without_4f_moments": "none"}, "notes_on_the_results": {"notes": ["Aligned by the mean electrostatic potential, HSE06's valence-band top lies 0.10 eV below r²SCAN+rVV10's, and its conduction-band bottom 0.16 eV above r²SCAN+rVV10's, whose gap is 1.44 eV with the supercell's settings. These values leave out spin–orbit coupling, which narrows the ground state's gap by 0.09 eV. The 4f electrons of Dy are held in the core, so any band edge, level or trapping that they would bring is left out. Unless it is said below, a deep level stays put while those edges move, so its depth changes by that edge's shift.", "The level (0/−1) is shallow: no deeper state of its hole was found by a search that began in PBEsol, and a hydrogen-like model with a calculated band mass of 0.27 free-electron masses binds it by under 0.01 eV. The level (−1/−2) is shallow: no deeper state of its hole was found by a search that began in PBEsol, and a hydrogen-like model with a calculated band mass of 0.27 free-electron masses binds it by roughly 0.034 eV. The level (−2/−3) is shallow: no deeper state of its hole was found by a search that began in PBEsol, and a hydrogen-like model with a calculated band mass of 0.27 free-electron masses binds it by roughly 0.077 eV.", "At a charge of −3, its 6 nearest Se (at first 2.86 Å away) move about 0.15 Å outwards.", "With the Fermi level at the valence-band top, the formation energy is 2.81 eV at a charge of +1. By these runs that charge is never stable, and in a larger cell the defect may not keep it.", "With the Fermi level less than 1.30 eV below the conduction-band bottom its energy is below zero, so it would form until it had pushed the Fermi level back."], "on_the_method": {"known_error": "This sort of defect wasn't checked systematically, but donors' levels deeper than 0.1 eV were 0.4 eV from measured ones on average, and anion vacancies' 0.6 eV; formation energies were 0.5 eV off for Schottky and Frenkel pairs, nearly all in halides, and a like calculation of neutral oxygen vacancies was 0.8 eV off."}}, "run_times": {"this_property": ["Our DFT code, r²SCAN single point, 2 runs (4 atoms): 5 s (100 k-points) and 6 s (392 k-points) on 4 vCPUs (AMD EPYC).", "Our DFT code, r²SCAN single point with band energies, 4 runs (4 atoms): from 5 s (100 k-points, bands at 26 k-points) to 7 s (196 k-points, bands at 4 k-points) on 4 vCPUs, summing to 23 s.", "Our DFT code, HSE06 single point with band energies (4 atoms, 196 k-points, bands at 3 k-points): 51 s on 16 vCPUs (Intel Xeon).", "Our DFT code, r²SCAN DFPT Γ-point phonons, permittivity and Born charges with their ground state (4 atoms, 196 k-points, 256-point k-mesh for the field's response in a reduced basis, 2,376-point k-mesh for the sum of the electric susceptibility): 2.6 min on 16 vCPUs (Intel Xeon).", "pydefect, finite-size charge corrections, 24 runs: 2 to 3 s each on 4 vCPUs (AMD EPYC), summing to 56 s.", "Its runs, timed or not, include those on the perfect crystal, and any on an element, but not those behind its hull of competing phases."]}}